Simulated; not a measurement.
{"formula": "Cu3Au3Al2", "space_group": "Pmmm", "property": "plasma frequency and Fermi velocity", "method": {"name": "r²SCAN", "program": "The DFT code and BoltzTraP2 26.3.1", "known_error": "In our tests on 28 metals, its plasma frequencies missed the measured ones by 13% in the median and were mostly too high, most of all in the magnets Fe and FeSn, at 1.7 and 2.6 times the measured."}, "notes": ["BoltzTraP2 interpolated the bands from 2016 irreducible k-points. The sums over the Fermi surface are at 300 K, without spin–orbit coupling. The plasma frequency is Drude's, unscreened. All electrons are taken to have one mean free path λ, which isn't calculated. Correlations that make electrons heavier are left out."], "values": {"plasma_frequency_eV": 7.79, "rms_fermi_velocity_1e5_m_per_s": 11.2, "resistivity_times_mean_free_path_1e-16_ohm_m2": 9.31, "lowest_plasma_frequency_eV": 7.57, "highest_plasma_frequency_eV": 8.04, "resistivity_times_mean_free_path_along_best_axis_1e-16_ohm_m2": 8.83, "resistivity_times_mean_free_path_along_worst_axis_1e-16_ohm_m2": 9.61}, "structure": {"cell": {"a": 4.074, "b": 4.088, "c": 6.957}, "sites": [["Cu", "1a", 0, 0, 0], ["Cu", "2s", 0.5, 0, 0.2387], ["Au", "1c", 0, 0, 0.5], ["Au", "1f", 0.5, 0.5, 0], ["Au", "1h", 0.5, 0.5, 0.5], ["Al", "2r", 0, 0.5, 0.2412]], "relaxed_in": "r²SCAN", "starting_structure": "a calculated one from the Alexandria database"}, "ground_state": {"method": "r²SCAN", "program": "dft", "energy_above_hull_meV_per_atom": 38, "magnetic_order": "none"}, "notes_on_the_results": {"notes": ["The plasma frequency is 8.04 eV along a, 7.77 along c and 7.57 along b, with a root mean square of 7.79. On their own k-mesh, these sums have 0.27 states per eV and atom at the Fermi level.", "The resistivity times λ is 8.83 × 10⁻¹⁶ Ω m² along a, 9.53 along c and 9.61 along b, with a harmonic mean of 9.31."]}, "run_times": {"this_property": ["r²SCAN single point with band energies (8 atoms, 392 k-points, bands at 120 k-points): 21 s on 4 vCPUs (AMD EPYC).", "r²SCAN single point with band energies, 7 runs (8 atoms, 392 k-points): from 9 s (bands at 304 k-points) to 16 s (bands at 1,008 k-points) on 16 vCPUs (AMD EPYC), summing to 89 s.", "BoltzTraP2, band interpolation and Boltzmann transport, 4 runs (8 atoms): from 9 s (4 bands, 120 irreducible k-points) to 31 s (5 bands, 2,016 irreducible k-points) on 4 vCPUs (AMD EPYC), summing to 65 s.", "Together these used 29 vCPU-minutes."]}}